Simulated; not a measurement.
{"material": "amorphous SiO₂/largely crystalline HfO₂ with an oxide layer of Gd", "family": "dipole layers between amorphous silica and largely crystalline hafnia", "design": {"dopant": "Gd", "codopant": null, "share": 50}, "added_cations_1e14_per_cm2": {"Gd": 7.26}, "method": "Learned potentials made this structure. NEP89 quenched the two films, and PET-MAD relaxed them, and then, with every mass set to 25 u, melted the middle of the stack at 5000 K, held it at 3200 K for 4.5 ps, cooled it to 1400 K in 9 ps and then to 100 K, and relaxed it. r²SCAN in VASP at 420 eV (PAW, Γ point, dipole correction) then relaxed it for up to 12 steps, towards 0.12 eV/Å. Atoms tagged 0 stayed where the potentials put them, and those tagged 2 moved as one body. A threshold shift is the vacuum step of a blank, which is the same stack with a layer of HfO₂, less this stack's. The learned potential is poor for open 4f shells, so it melted Y in place of Gd, and only the DFT relaxation tells the two apart. There Gd is trivalent, with its 4f electrons held in the core, so their levels are left out of the gap. Our DFT code has no PAW file of Eu, Gd or Yb with 4f in the core, so VASP calculated these cells. The undoped ones are our DFT code's.", "check_against_measurements": "This method missed its check: for six elements, differences between mean shifts were 0.32 V off, where 0.25 was allowed and predicting no change gives 0.44. That supports a large change's direction, and not its size. The other quantities are unchecked. Measured with Gd alone, in other stacks: about −0.35 V from a cap of unknown dose, though +0.11 V without the gate's silicon overlayer (Caraveo-Frescas et al., Applied Physics Letters, 2012).", "limits": "There is no silicon channel, gate metal or fixed charge, and the layer was put at the interface by hand. The potentials have no explicit long-range electrostatics. PET-MAD's energies favour large dipoles more than r²SCAN's do, so it probably exaggerates differences between layers. The slab's free faces can set its gap. The melt's height is fixed by an assumed volume for each oxide, which the added thickness mostly repeats.", "note": "This is one small glass. Its step scatters from glass to glass by 0.6 to 1.2 V, depending on the layer, so only the mean of many is a prediction. A state's shares are of its weight inside VASP's PAW spheres, and another division would give other shares.", "zero_of_the_shifts": "The blank only adds HfO₂ to HfO₂, which should shift nothing, yet its vacuum step lies 0.26 ± 0.05 V from that of the stack with no layer, for an unknown cause. So the zero of these shifts is unsure by about that much, and those from the blank were mostly more negative than the measured ones.", "threshold_shift_of_all_cells_V": {"mean": -0.396, "standard_error": 0.07, "cells": 127, "mean_from_the_stack_with_no_layer": -0.132}, "r2SCAN": {"vacuum_step_hafnia_less_silica_eV": -0.228, "slab_gap_eV": 3.871, "highest_filled_state_shares": {"O": 0.93, "Si": 0.0, "Hf": 0.05, "Gd": 0.02}, "lowest_empty_state_shares": {"O": 0.57, "Si": 0.28, "Hf": 0.0, "Gd": 0.15}, "threshold_shift_V": -1.265, "largest_force_left_eV_per_angstrom": 0.172, "dopants": {"Gd": {"effective_coordination_number": 5.4, "oxygen_bond_angstrom": 2.324, "share_of_its_oxygens_on_Si": 0.45, "share_of_its_oxygens_on_Hf": 0.57}}, "Si_O_Si_bridges": 40, "oxygens_on_one_Si": 15, "O_O_bonds": 0}, "HSE06_on_that_structure": {"slab_gap_eV": 4.863}, "structure_from_the_learned_potentials": {"cell_angstrom": [10.5, 10.5, 29.0], "elements": "O Si Si O O Si Si O O Si O O Si O O O O O Si O O O O O O O O O Si O O Si O O O Si Si O O O Si O O O Si O O Si O O Si Si Si O Si O O O O Si O O Si Si Si O Si Si O O O O Hf Hf O Hf Hf O O O Hf Hf O O O O O O O O O O Hf O O O Hf Hf Hf O O O O O O Hf O Hf O O O O O O O O O Hf Hf Hf O O O Hf O O O Hf O O Hf Hf Hf O O Hf O O Hf O O Hf O Hf Gd O Gd O Gd O Gd Gd Gd Gd O O O Gd O O O O O O", "tags": "10001011111010010011000010101010111011110000100001011100011010100010011012111211221212221212222112122111222112121122222121111112121121222211112211111111111111111111", "positions_angstrom": [[10.247, 0.065, 9.776], [2.773, 7.508, 5.916], [5.548, 6.995, 6.72], [3.584, 1.217, 7.661], [1.894, 1.47, 9.601], [3.217, 6.475, 8.427], [9.449, 5.812, 10.253], [1.1, 0.708, 12.043], [10.026, 9.256, 14.477], [4.645, 0.882, 11.976], [10.266, 2.518, 10.633], [2.497, 7.604, 7.516], [0.655, 1.165, 10.603], [8.548, 8.969, 5.758], [0.393, 4.509, 6.495], [8.625, 10.305, 12.438], [6.854, 7.806, 7.232], [10.115, 5.268, 8.858], [3.451, 1.496, 9.27], [8.031, 7.892, 12.818], [9.142, 8.653, 8.329], [6.147, 5.694, 5.959], [2.276, 0.732, 5.529], [8.913, 0.657, 7.296], [0.283, 6.203, 11.125], [10.33, 0.14, 5.151], [5.284, 7.799, 11.175], [8.212, 4.478, 7.202], [9.232, 8.916, 13.106], [4.796, 1.503, 5.379], [8.672, 4.537, 10.945], [2.027, 4.667, 6.449], [4.304, 5.817, 12.432], [7.585, 1.432, 14.387], [3.953, 3.042, 9.551], [0.05, 9.358, 8.749], [5.214, 3.93, 9.328], [4.296, 0.601, 10.337], [3.045, 2.325, 19.667], [6.231, 0.327, 12.164], [6.69, 4.342, 6.659], [7.545, 0.778, 5.035], [4.416, 7.71, 5.764], [2.776, 3.269, 6.039], [7.58, 1.04, 12.868], [5.593, 3.934, 7.802], [2.401, 5.958, 5.481], [9.656, 5.201, 7.31], [9.346, 6.672, 6.7], [7.916, 2.277, 11.875], [8.824, 0.057, 5.763], [3.879, 6.987, 11.432], [0.958, 7.663, 11.148], [0.924, 8.3, 9.661], [1.202, 10.078, 5.856], [2.55, 5.073, 7.937], [4.798, 6.534, 8.081], [8.289, 6.937, 10.31], [5.965, 4.737, 10.38], [6.364, 1.635, 5.792], [8.049, 2.526, 9.198], [6.475, 1.238, 7.374], [8.718, 2.92, 10.652], [3.366, 1.736, 6.146], [7.773, 1.135, 8.358], [0.888, 9.844, 7.447], [7.055, 5.186, 15.248], [8.456, 7.984, 7.024], [6.737, 3.186, 5.547], [2.45, 7.818, 11.908], [7.39, 0.009, 9.419], [1.851, 8.677, 5.263], [4.575, 5.867, 19.724], [4.517, 2.174, 23.539], [4.183, 4.825, 18.105], [7.966, 7.665, 19.927], [1.089, 8.428, 19.844], [2.766, 1.025, 23.963], [3.817, 10.429, 12.954], [7.78, 1.914, 19.606], [2.764, 10.091, 22.436], [6.269, 10.09, 22.434], [9.911, 4.456, 20.289], [4.517, 3.427, 21.957], [4.596, 2.445, 12.25], [6.269, 8.717, 23.904], [9.767, 8.716, 23.915], [8.028, 8.679, 21.953], [2.377, 9.822, 15.429], [2.765, 6.278, 23.964], [5.84, 10.351, 20.342], [4.517, 0.702, 22.148], [9.764, 4.836, 22.44], [8.016, 5.955, 22.144], [6.268, 1.025, 23.962], [2.74, 9.952, 20.293], [4.621, 8.928, 19.599], [4.516, 7.424, 23.536], [1.324, 3.747, 19.691], [1.009, 8.678, 21.953], [8.019, 3.429, 21.956], [9.788, 9.878, 20.343], [0.875, 9.711, 18.233], [6.092, 4.426, 20.257], [1.016, 0.706, 22.147], [2.763, 4.838, 22.442], [4.515, 5.952, 22.15], [8.077, 3.981, 19.595], [2.899, 7.424, 19.543], [6.268, 3.466, 23.91], [3.406, 4.674, 15.539], [8.019, 0.705, 22.144], [1.224, 4.836, 18.029], [5.936, 7.292, 20.328], [1.016, 3.427, 21.96], [2.762, 8.718, 23.904], [6.266, 6.277, 23.963], [8.019, 2.172, 23.538], [6.266, 4.838, 22.439], [6.534, 8.131, 16.864], [4.518, 8.677, 21.953], [4.587, 1.997, 15.152], [10.012, 7.335, 19.496], [4.031, 0.227, 15.983], [9.068, 0.325, 17.144], [8.694, 3.535, 17.779], [7.905, 5.942, 18.858], [8.018, 7.424, 23.535], [3.97, 10.17, 18.047], [9.762, 3.464, 23.914], [9.327, 0.803, 19.037], [2.299, 0.775, 18.664], [1.013, 7.425, 23.537], [2.842, 4.904, 20.404], [9.763, 6.273, 23.965], [9.767, 10.086, 22.438], [9.766, 1.021, 23.965], [1.014, 5.953, 22.149], [4.28, 3.256, 16.793], [0.826, 7.32, 16.674], [7.246, 8.888, 18.64], [10.25, 9.019, 16.5], [2.766, 3.467, 23.915], [1.016, 2.171, 23.542], [7.474, 2.119, 16.492], [3.182, 6.484, 10.02], [6.787, 6.059, 11.926], [0.076, 8.558, 12.183], [7.142, 9.073, 10.849], [4.888, 7.477, 17.987], [1.87, 9.737, 13.351], [9.643, 5.792, 17.36], [4.634, 3.934, 13.772], [5.3, 2.026, 20.023], [6.184, 3.941, 15.915], [6.345, 6.585, 15.636], [5.65, 2.17, 17.854], [2.727, 6.185, 17.03], [8.611, 5.127, 15.561], [5.735, 9.654, 15.941], [0.51, 1.889, 19.105], [2.856, 1.754, 17.003], [6.687, 4.87, 13.66], [8.677, 7.906, 16.703]]}, "structure_after_r2SCAN": {"cell_angstrom": [10.5, 10.5, 29.0], "elements": "O Si Si O O Si Si O O Si O O Si O O O O O Si O O O O O O O O O Si O O Si O O O Si Si O O O Si O O O Si O O Si O O Si Si Si O Si O O O O Si O O Si Si Si O Si Si O O O O Hf Hf O Hf Hf O O O Hf Hf O O O O O O O O O O Hf O O O Hf Hf Hf O O O O O O Hf O Hf O O O O O O O O O Hf Hf Hf O O O Hf O O O Hf O O Hf Hf Hf O O Hf O O Hf O O Hf O Hf Gd O Gd O Gd O Gd Gd Gd Gd O O O Gd O O O O O O", "tags": "10001011111010010011000010101010111011110000100001011100011010100010011012111211221212221212222112122111222112121122222121111112121121222211112211111111111111111111", "positions_angstrom": [[10.26, 0.062, 9.775], [2.773, 7.508, 5.916], [5.548, 6.995, 6.72], [3.584, 1.217, 7.661], [1.879, 1.49, 9.632], [3.217, 6.475, 8.427], [9.371, 5.758, 10.245], [1.068, 0.711, 12.088], [9.766, 9.03, 14.528], [4.536, 0.634, 11.853], [10.231, 2.494, 10.663], [2.497, 7.604, 7.516], [0.645, 1.156, 10.638], [8.548, 8.969, 5.758], [0.393, 4.509, 6.495], [8.526, 10.204, 12.413], [6.854, 7.806, 7.232], [10.115, 5.268, 8.858], [3.424, 1.457, 9.259], [7.919, 7.77, 12.769], [9.142, 8.653, 8.329], [6.147, 5.694, 5.959], [2.276, 0.732, 5.529], [8.913, 0.657, 7.296], [0.176, 6.171, 11.148], [10.33, 0.14, 5.151], [5.188, 7.694, 11.208], [8.212, 4.478, 7.202], [9.1, 8.811, 13.081], [4.796, 1.503, 5.379], [8.626, 4.479, 10.958], [2.027, 4.667, 6.449], [4.133, 5.712, 12.428], [7.288, 1.267, 14.282], [3.988, 2.972, 9.56], [0.05, 9.358, 8.749], [5.223, 3.886, 9.329], [4.267, 0.447, 10.196], [2.258, 1.775, 19.733], [6.141, 0.183, 12.02], [6.69, 4.342, 6.659], [7.545, 0.778, 5.035], [4.416, 7.71, 5.764], [2.776, 3.269, 6.039], [7.435, 0.913, 12.765], [5.593, 3.934, 7.802], [2.401, 5.958, 5.481], [9.656, 5.201, 7.31], [9.346, 6.672, 6.7], [7.836, 2.172, 11.824], [8.824, 0.057, 5.763], [3.764, 6.924, 11.456], [0.86, 7.624, 11.158], [0.879, 8.269, 9.669], [1.202, 10.078, 5.856], [2.55, 5.073, 7.937], [4.798, 6.534, 8.081], [8.205, 6.868, 10.232], [5.945, 4.705, 10.387], [6.364, 1.635, 5.792], [8.046, 2.526, 9.179], [6.475, 1.238, 7.374], [8.679, 2.871, 10.663], [3.366, 1.736, 6.146], [7.773, 1.135, 8.358], [0.888, 9.844, 7.447], [6.503, 4.834, 15.285], [8.456, 7.984, 7.024], [6.737, 3.186, 5.547], [2.329, 7.714, 11.933], [7.404, -0.006, 9.399], [1.851, 8.677, 5.263], [3.859, 5.139, 19.858], [3.818, 1.486, 23.508], [3.614, 4.478, 18.06], [7.264, 7.025, 19.914], [0.395, 7.889, 19.793], [2.066, 0.338, 23.932], [3.736, 10.041, 12.673], [7.005, 1.288, 19.514], [2.064, 9.404, 22.405], [5.57, 9.402, 22.403], [9.198, 3.839, 20.264], [3.817, 2.739, 21.926], [4.365, 2.17, 12.224], [5.569, 8.029, 23.873], [9.067, 8.028, 23.884], [7.328, 7.991, 21.921], [2.397, 9.401, 15.463], [2.065, 5.59, 23.933], [5.22, 9.597, 20.34], [3.817, 0.015, 22.117], [9.065, 4.148, 22.409], [7.317, 5.267, 22.113], [5.568, 0.337, 23.931], [1.993, 9.324, 20.254], [3.87, 8.329, 19.52], [3.817, 6.737, 23.505], [0.592, 3.169, 19.65], [0.309, 7.991, 21.921], [7.319, 2.741, 21.924], [9.17, 9.296, 20.312], [0.257, 9.19, 18.196], [5.398, 3.818, 20.251], [0.316, 0.018, 22.116], [2.064, 4.15, 22.411], [3.816, 5.264, 22.118], [7.374, 3.374, 19.56], [2.254, 6.846, 19.373], [5.568, 2.779, 23.879], [2.816, 4.384, 15.471], [7.319, 0.018, 22.113], [0.642, 4.297, 18.033], [5.147, 6.695, 20.066], [0.316, 2.74, 21.929], [2.063, 8.03, 23.873], [5.567, 5.589, 23.932], [7.319, 1.485, 23.507], [5.567, 4.151, 22.408], [6.045, 7.884, 16.787], [3.818, 7.989, 21.921], [3.93, 1.667, 15.116], [9.312, 6.792, 19.456], [3.753, 0.011, 16.277], [8.482, -0.205, 17.117], [8.03, 2.945, 17.781], [7.246, 5.323, 18.88], [7.318, 6.737, 23.504], [3.478, 10.028, 18.33], [9.063, 2.777, 23.883], [8.597, 0.203, 19.023], [1.576, 0.31, 18.639], [0.314, 6.738, 23.506], [2.1, 4.308, 20.4], [9.064, 5.585, 23.934], [9.067, 9.399, 22.407], [9.067, 0.334, 23.934], [0.314, 5.265, 22.118], [3.539, 2.953, 16.697], [0.24, 6.897, 16.74], [6.814, 8.324, 18.606], [9.634, 8.566, 16.492], [2.067, 2.78, 23.884], [0.316, 1.484, 23.511], [6.837, 1.601, 16.412], [3.125, 6.47, 10.007], [6.619, 5.947, 12.085], [-0.026, 8.531, 12.182], [7.077, 8.905, 10.713], [4.211, 7.523, 17.626], [1.817, 9.652, 13.404], [9.108, 5.283, 17.444], [4.199, 3.698, 13.72], [4.591, 1.211, 19.86], [5.523, 3.615, 15.852], [5.823, 6.286, 15.581], [4.882, 1.686, 17.656], [2.242, 5.993, 17.016], [8.032, 4.678, 15.662], [5.594, 9.693, 16.124], [-0.243, 1.319, 19.08], [2.187, 1.39, 17.046], [6.3, 4.551, 13.658], [8.1, 7.445, 16.56]]}, "run_times": ["melt and quench of 2 cells with the learned potential PET-MAD, 64 runs (164 atoms): 2,354 to 4,982 s each on 4 vCPUs (AMD EPYC, Intel Xeon).", "r²SCAN relaxation in VASP, 128 runs (164 atoms): 1,077 to 14,718 s each on 16 vCPUs (AMD EPYC, Intel Xeon).", "HSE06 single point in VASP, 4 runs (164 atoms): 1,086 to 1,858 s each on 16 vCPUs (AMD EPYC)."]}